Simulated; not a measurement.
{"material": "amorphous SiO₂/largely crystalline HfO₂ with an oxide layer of 75% W and 25% Pb", "family": "dipole layers between amorphous silica and largely crystalline hafnia", "design": {"dopant": "Pb", "codopant": "W", "share": 75}, "added_cations_1e14_per_cm2": {"Pb": 1.81, "W": 5.44}, "method": "Learned potentials made this structure. NEP89 quenched the two films, and PET-MAD relaxed them, and then, with every mass set to 25 u, melted the middle of the stack at 5000 K, held it at 3200 K for 4.5 ps, cooled it to 1400 K in 9 ps and then to 100 K, and relaxed it. r²SCAN at 500 eV (PAW, Γ point, dipole correction) then relaxed it for up to 12 steps, towards 0.12 eV/Å. Atoms tagged 0 stayed where the potentials put them, and those tagged 2 moved as one body. The undoped stacks' and crystalline oxides' values were calculated beforehand in the DFT code, with the same PAW files. A threshold shift is the vacuum step of a blank, which is the same stack with a layer of HfO₂, less this stack's.", "check_against_measurements": "This method missed its check: for six elements, differences between mean shifts were 0.32 V off, where 0.25 was allowed and predicting no change gives 0.44. That supports a large change's direction, and not its size. The other quantities are unchecked. No measured shift was compared for Pb. No measured shift was compared for W.", "limits": "There is no silicon channel, gate metal or fixed charge, and the layer was put at the interface by hand. The potentials have no explicit long-range electrostatics. PET-MAD's energies favour large dipoles more than r²SCAN's do, so it probably exaggerates differences between layers. The slab's free faces can set its gap. The melt's height is fixed by an assumed volume for each oxide, which the added thickness mostly repeats.", "note": "This is one small glass. Its step scatters from glass to glass by 0.6 to 1.2 V, depending on the layer, so only the mean of many is a prediction. A state's shares are as the DFT code divides it among the atoms, and another division would give other shares.", "zero_of_the_shifts": "The blank only adds HfO₂ to HfO₂, which should shift nothing, yet its vacuum step lies 0.26 ± 0.05 V from that of the stack with no layer, for an unknown cause. So the zero of these shifts is unsure by about that much, and those from the blank were mostly more negative than the measured ones.", "threshold_shift_of_all_cells_V": {"mean": -0.523, "standard_error": 0.065, "cells": 128, "mean_from_the_stack_with_no_layer": -0.258}, "r2SCAN": {"vacuum_step_hafnia_less_silica_eV": -0.591, "slab_gap_eV": 2.93, "highest_filled_state_shares": {"O": 0.95, "Si": 0.0, "Hf": 0.05, "W": 0.0, "Pb": 0.0}, "lowest_empty_state_shares": {"O": 0.38, "Si": 0.0, "Hf": 0.02, "W": 0.57, "Pb": 0.02}, "threshold_shift_V": -0.143, "largest_force_left_eV_per_angstrom": 0.191, "dopants": {"Pb": {"effective_coordination_number": 3.98, "oxygen_bond_angstrom": 2.38, "share_of_its_oxygens_on_Si": 0.22, "share_of_its_oxygens_on_Hf": 0.33}, "W": {"effective_coordination_number": 4.17, "oxygen_bond_angstrom": 1.808, "share_of_its_oxygens_on_Si": 0.2, "share_of_its_oxygens_on_Hf": 0.36}}, "Si_O_Si_bridges": 45, "oxygens_on_one_Si": 6, "O_O_bonds": 0}, "structure_from_the_learned_potentials": {"cell_angstrom": [10.5, 10.5, 31.0], "elements": "O O Si O O O O O O O Si O O O Si Si O O Si Si O O Si Si O O Si O Si Si O Si Si Si Si Si O Si Si O Si O Si O O O O O Si O O O O O O Si O O O O O O O Si O O Si O O O O O O Hf Hf Hf O O O Hf O O O O O Hf O O O Hf Hf Hf O O O Hf O O O O O Hf O O O O O O O Hf O O O O Hf O Hf O O Hf Hf O O O Hf O O O O O Hf O Hf Hf Hf Hf O Hf O O O Hf O Hf O O W Pb O W O W O O O O O O O W O O W Pb O O O O O O W O", "tags": "1010001011010010111101101000001110001111111110101111000010000010000101112211222121112211111212222121121221212212111112122111222222211112111222211111111111111111111111111111", "positions_angstrom": [[8.373, 8.701, 10.29], [10.096, 2.97, 6.364], [0.884, 9.979, 11.596], [10.276, 7.886, 8.488], [8.275, 9.634, 7.844], [0.673, 5.413, 7.606], [8.216, 4.851, 10.695], [6.567, 9.819, 5.699], [1.196, 6.316, 10.062], [0.644, 1.002, 12.004], [7.968, 6.648, 6.713], [5.883, 6.278, 13.879], [10.433, 0.871, 7.909], [6.603, 4.826, 8.706], [6.341, 7.833, 13.452], [10.237, 1.318, 6.354], [4.134, 6.412, 15.9], [9.003, 2.07, 13.071], [7.828, 1.547, 12.059], [2.241, 5.525, 11.019], [8.426, 7.992, 5.858], [3.867, 2.229, 11.456], [5.164, 3.0, 12.1], [3.906, 7.888, 8.263], [3.555, 6.408, 11.365], [9.047, 0.356, 5.73], [1.273, 0.52, 8.74], [5.052, 3.951, 6.884], [8.095, 9.594, 6.232], [8.754, 8.41, 8.796], [5.72, 4.025, 10.997], [4.769, 7.413, 11.022], [3.182, 2.665, 10.035], [2.573, 0.771, 6.2], [4.541, 2.48, 7.335], [5.128, 10.182, 6.365], [2.138, 9.459, 12.548], [0.005, 2.374, 12.525], [8.552, 9.002, 11.847], [1.85, 7.371, 14.523], [6.665, 5.109, 10.286], [7.819, 7.865, 12.725], [1.488, 4.502, 13.903], [2.69, 4.194, 10.216], [1.603, 5.248, 12.484], [2.347, 10.496, 7.636], [6.338, 1.962, 12.5], [4.578, 6.407, 8.115], [9.096, 3.543, 10.293], [10.373, 3.424, 11.288], [6.113, 6.578, 10.654], [8.202, 2.189, 10.59], [7.896, 7.128, 8.282], [5.435, 1.147, 7.046], [3.135, 2.264, 6.539], [9.962, 4.317, 7.327], [7.877, 10.44, 12.1], [4.354, 2.448, 8.941], [2.32, 7.533, 8.025], [6.473, 6.124, 6.356], [8.878, 5.3, 6.603], [1.109, 0.936, 5.519], [4.259, 8.355, 9.792], [0.96, 6.769, 8.5], [9.624, 3.639, 8.773], [4.681, 8.892, 7.25], [5.628, 5.337, 7.507], [1.901, 1.81, 9.521], [3.78, 10.468, 5.441], [10.156, 9.043, 12.092], [7.072, 3.887, 18.284], [1.062, 9.942, 9.973], [5.737, 5.746, 23.549], [6.992, 2.244, 25.13], [8.51, 4.292, 19.977], [6.239, 2.312, 21.458], [8.46, 5.749, 23.735], [5.738, 2.245, 23.548], [5.7, 0.496, 25.505], [3.295, 7.472, 20.27], [5.698, 7.501, 25.504], [1.834, 7.415, 21.679], [9.943, 3.731, 18.572], [4.618, 3.942, 21.88], [0.445, 3.997, 25.497], [9.576, 7.497, 24.023], [3.234, 7.762, 18.071], [7.112, 7.575, 21.81], [10.428, 1.498, 19.649], [3.264, 0.4, 20.27], [8.637, 0.358, 20.153], [6.994, 9.243, 25.13], [7.122, 0.447, 21.627], [3.212, 2.248, 23.744], [5.74, 9.242, 23.547], [9.574, 3.997, 24.022], [0.446, 0.496, 25.497], [7.347, 5.991, 19.86], [8.462, 9.246, 23.736], [2.461, 2.245, 20.014], [4.625, 9.177, 19.816], [4.324, 7.5, 24.035], [7.134, 4.139, 21.607], [8.141, 7.495, 25.553], [2.886, 3.997, 25.557], [4.567, 7.573, 21.896], [5.698, 3.999, 25.505], [1.874, 4.021, 21.648], [8.139, 3.997, 25.549], [1.737, 9.246, 25.13], [7.389, 9.191, 19.819], [0.444, 7.497, 25.497], [9.843, 5.963, 19.934], [9.822, 0.478, 21.881], [5.999, 5.834, 21.447], [5.122, 2.565, 19.684], [0.809, 2.222, 21.393], [0.488, 5.741, 23.541], [8.04, 4.579, 14.143], [1.738, 5.745, 25.129], [6.993, 5.747, 25.13], [9.837, 7.511, 21.963], [4.619, 0.551, 21.773], [0.922, 1.668, 17.022], [9.575, 0.498, 24.024], [3.21, 9.249, 23.744], [2.886, 0.498, 25.559], [3.21, 5.748, 23.743], [0.485, 2.245, 23.542], [8.141, 0.496, 25.552], [4.326, 0.498, 24.036], [1.856, 0.488, 21.761], [8.572, 7.562, 20.38], [0.717, 9.228, 21.457], [5.98, 9.267, 21.378], [4.326, 3.999, 24.033], [2.132, 5.715, 19.76], [3.394, 4.069, 20.243], [2.145, 9.237, 20.012], [0.487, 9.242, 23.542], [8.458, 2.246, 23.736], [1.739, 2.246, 25.129], [2.884, 7.497, 25.558], [0.708, 5.704, 21.384], [4.608, 5.819, 20.02], [0.293, 5.089, 14.881], [4.737, 5.147, 14.814], [7.824, 8.851, 16.408], [5.674, 1.702, 17.071], [9.077, 4.649, 15.496], [2.829, 4.589, 14.803], [9.961, 2.04, 17.825], [4.74, 3.858, 13.382], [5.788, 9.121, 17.354], [3.794, 4.044, 18.04], [3.43, 9.402, 15.698], [9.894, 9.129, 19.941], [6.429, 8.744, 14.741], [7.886, 2.275, 20.151], [2.083, 9.058, 14.399], [5.192, 8.266, 12.35], [9.089, 2.986, 16.268], [5.498, 3.187, 17.898], [2.271, 5.634, 17.222], [5.582, 4.174, 16.014], [1.003, 2.972, 13.635], [3.492, 0.293, 18.121], [0.646, 9.755, 15.0], [9.85, 3.921, 21.666], [8.552, 5.994, 16.486], [4.057, 9.256, 17.465], [8.752, 0.658, 17.934]]}, "structure_after_r2SCAN": {"cell_angstrom": [10.5, 10.5, 31.0], "elements": "O O Si O O O O O O O Si O O O Si Si O O Si Si O O Si Si O O Si O Si Si O Si Si Si Si Si O Si Si O Si O Si O O O O O Si O O O O O O Si O O O O O O O Si O O Si O O O O O O Hf Hf Hf O O O Hf O O O O O Hf O O O Hf Hf Hf O O O Hf O O O O O Hf O O O O O O O Hf O O O O Hf O Hf O O Hf Hf O O O Hf O O O O O Hf O Hf Hf Hf Hf O Hf O O O Hf O Hf O O W Pb O W O W O O O O O O O W O O W Pb O O O O O O W O", "tags": "1010001011010010111101101000001110001111111110101111000010000010000101112211222121112211111212222121121221212212111112122111222222211112111222211111111111111111111111111111", "positions_angstrom": [[8.385, 8.719, 10.288], [10.096, 2.97, 6.364], [0.866, 10.089, 11.624], [10.276, 7.886, 8.488], [8.275, 9.634, 7.844], [0.673, 5.413, 7.606], [8.215, 4.958, 10.651], [6.567, 9.819, 5.699], [1.189, 6.335, 10.055], [0.666, 1.137, 11.966], [7.968, 6.648, 6.713], [5.79, 6.417, 13.694], [10.433, 0.871, 7.909], [6.603, 4.826, 8.706], [6.255, 7.98, 13.374], [10.237, 1.318, 6.354], [3.932, 6.823, 15.551], [8.965, 2.086, 13.064], [7.755, 1.648, 12.056], [2.245, 5.558, 11.003], [8.426, 7.992, 5.858], [3.863, 2.275, 11.451], [5.11, 3.109, 12.12], [3.906, 7.888, 8.263], [3.559, 6.446, 11.349], [9.047, 0.356, 5.73], [1.273, 0.52, 8.74], [5.052, 3.951, 6.884], [8.095, 9.594, 6.232], [8.754, 8.41, 8.796], [5.699, 4.118, 11.016], [4.753, 7.476, 10.986], [3.175, 2.682, 10.029], [2.573, 0.771, 6.2], [4.541, 2.48, 7.335], [5.128, 10.182, 6.365], [2.088, 9.578, 12.609], [-0.045, 2.452, 12.534], [8.501, 9.124, 11.827], [1.404, 7.914, 14.939], [6.652, 5.174, 10.279], [7.774, 8.016, 12.747], [1.355, 4.643, 13.882], [2.687, 4.219, 10.208], [1.571, 5.339, 12.452], [2.347, 10.496, 7.636], [6.298, 2.1, 12.566], [4.578, 6.407, 8.115], [9.064, 3.621, 10.288], [10.319, 3.508, 11.304], [6.1, 6.655, 10.603], [8.13, 2.303, 10.596], [7.896, 7.128, 8.282], [5.435, 1.147, 7.046], [3.135, 2.264, 6.539], [9.962, 4.317, 7.327], [7.758, 10.539, 12.0], [4.354, 2.448, 8.941], [2.32, 7.533, 8.025], [6.473, 6.124, 6.356], [8.878, 5.3, 6.603], [1.109, 0.936, 5.519], [4.22, 8.403, 9.765], [0.96, 6.769, 8.5], [9.624, 3.639, 8.773], [4.681, 8.892, 7.25], [5.628, 5.337, 7.507], [1.902, 1.83, 9.491], [3.78, 10.468, 5.441], [10.088, 9.226, 12.129], [6.8, 4.596, 18.226], [1.055, 9.978, 10.0], [5.53, 6.495, 23.39], [6.785, 2.993, 24.971], [8.29, 5.047, 19.816], [6.054, 3.044, 21.33], [8.253, 6.497, 23.576], [5.531, 2.994, 23.389], [5.493, 1.244, 25.346], [3.071, 8.173, 20.093], [5.491, 8.25, 25.346], [1.629, 8.155, 21.508], [9.624, 4.499, 18.312], [4.42, 4.67, 21.721], [0.238, 4.746, 25.338], [9.369, 8.245, 23.864], [3.14, 8.358, 17.91], [6.915, 8.319, 21.675], [10.207, 2.3, 19.499], [3.064, 1.189, 20.086], [8.43, 1.101, 20.005], [6.787, 9.992, 24.971], [6.927, 1.176, 21.501], [3.005, 2.996, 23.585], [5.533, 9.99, 23.388], [9.367, 4.745, 23.863], [0.239, 1.245, 25.338], [7.134, 6.759, 19.698], [8.255, 9.994, 23.577], [2.219, 2.998, 19.852], [4.458, 9.872, 19.542], [4.117, 8.248, 23.876], [6.927, 4.897, 21.447], [7.934, 8.243, 25.394], [2.679, 4.745, 25.398], [4.36, 8.345, 21.704], [5.491, 4.748, 25.346], [1.674, 4.767, 21.522], [7.932, 4.745, 25.39], [1.53, 9.994, 24.971], [7.175, 9.931, 19.688], [0.237, 8.245, 25.338], [9.632, 6.71, 19.773], [9.637, 1.237, 21.724], [5.795, 6.582, 21.29], [4.878, 3.147, 19.598], [0.6, 2.97, 21.251], [0.281, 6.489, 23.382], [7.995, 4.808, 13.682], [1.531, 6.493, 24.97], [6.786, 6.495, 24.971], [9.643, 8.25, 21.805], [4.412, 1.232, 21.602], [0.654, 2.443, 16.832], [9.368, 1.246, 23.865], [3.003, 9.998, 23.585], [2.678, 1.246, 25.4], [3.003, 6.497, 23.584], [0.278, 2.993, 23.383], [7.934, 1.244, 25.393], [4.119, 1.246, 23.877], [1.666, 1.238, 21.579], [8.369, 8.315, 20.244], [0.539, 9.98, 21.297], [5.78, 10.005, 21.229], [4.119, 4.748, 23.874], [1.911, 6.432, 19.614], [3.174, 4.801, 20.11], [1.983, 9.981, 19.843], [0.28, 9.99, 23.383], [8.251, 2.994, 23.577], [1.532, 2.995, 24.97], [2.677, 8.245, 25.399], [0.494, 6.445, 21.229], [4.396, 6.532, 19.875], [0.131, 5.357, 14.721], [4.549, 5.425, 14.658], [7.659, 9.051, 16.251], [5.579, 2.284, 17.038], [8.828, 5.072, 15.142], [2.669, 4.806, 14.799], [9.707, 2.763, 17.683], [4.576, 4.0, 13.343], [5.691, 9.822, 17.13], [3.618, 4.675, 17.923], [3.27, 9.945, 15.695], [9.702, 9.882, 19.805], [6.236, 8.883, 14.669], [7.683, 3.017, 20.034], [1.908, 9.505, 14.509], [5.163, 8.421, 12.235], [8.694, 3.538, 16.093], [5.294, 3.773, 17.826], [2.085, 6.284, 17.018], [5.45, 4.628, 15.926], [0.89, 3.108, 13.667], [3.342, 1.028, 17.96], [0.564, 10.486, 14.883], [9.647, 4.67, 21.488], [8.184, 6.524, 15.909], [3.996, 9.931, 17.514], [8.551, 1.357, 17.846]]}, "run_times": ["melt and quench of 2 cells with the learned potential PET-MAD, 64 runs (172 atoms): 2,232 to 5,396 s each on 4 vCPUs (AMD EPYC, Intel Xeon).", "r²SCAN relaxation, 128 runs (172 atoms): 120 to 1,000 s each on 16 vCPUs (AMD EPYC, Intel Xeon).", "HSE06 single point, 4 runs (172 atoms): 479 to 562 s each on 16 vCPUs (AMD EPYC)."]}